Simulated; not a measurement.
{"formula": "SrMn3O6", "space_group": "Cc", "property": "magnetic ordering temperature, exchange couplings and magnons", "method": {"name": "r²SCAN linear response, with a classical Monte Carlo", "program": "The DFT code and UppASD 6.0.2"}, "notes": ["These values belong to the calculated collinear order, which may well not be the real one, and another order would have others.", "The spins are turned slightly, with all the electrons free to relax, and the energy is mapped on E = −Σ J e·e over pairs of unit vectors, so a positive J favours parallel spins.", "The response leaves out the U with which the crystal was relaxed.", "The model leaves out anisotropy, which can hold a collinear order against a small gain.", "The Curie–Weiss temperature is much rougher than an ordering temperature, and can have the wrong sign where couplings compete.", "A coupling's neighbours are the number of such pairs that an atom of its first site has, on average.", "An element's sites are numbered as they come in the structure.", "The remaining notes are on the crystal's structure and ground state.", "In our tests on oxides, the gap in r²SCAN with a U missed measured ones by 0.5 eV on average, and was about as often too wide as too narrow.", "r²SCAN+U can choose the wrong magnetic order, or give one to a crystal that really has none.", "With a U, an order of the d orbitals can distort a crystal far more than it really does."], "caution": "Some of these results are doubtful; see the notes after them.", "values": {"curie_temperature_K": null, "mean_field_temperature_K": null, "curie_weiss_temperature_K": 39, "model_keeps_the_order": false, "magnon_bandwidth_meV": null, "mean_spins_with_what_they_induce_μB": {"Mn1": 4.05, "Mn2": 3.1, "Mn3": 3.86}, "chief_couplings": [{"pair": "Mn2–Mn3", "distance_Å": 2.67, "neighbours": 1, "J_meV": -17.9}, {"pair": "Mn2–Mn3", "distance_Å": 3.78, "neighbours": 1, "J_meV": 4.0}, {"pair": "Mn2–Mn3", "distance_Å": 4.17, "neighbours": 1, "J_meV": 15.6}, {"pair": "Mn2–Mn2", "distance_Å": 2.91, "neighbours": 2, "J_meV": -2.5}, {"pair": "Mn3–Mn3", "distance_Å": 3.0, "neighbours": 2, "J_meV": -6.3}, {"pair": "Mn1–Mn3", "distance_Å": 3.05, "neighbours": 1, "J_meV": 3.6}, {"pair": "Mn1–Mn3", "distance_Å": 3.16, "neighbours": 1, "J_meV": 13.7}, {"pair": "Mn1–Mn3", "distance_Å": 3.81, "neighbours": 1, "J_meV": 11.2}, {"pair": "Mn1–Mn3", "distance_Å": 4.88, "neighbours": 1, "J_meV": -1.0}, {"pair": "Mn1–Mn2", "distance_Å": 3.08, "neighbours": 1, "J_meV": 3.8}, {"pair": "Mn1–Mn2", "distance_Å": 3.13, "neighbours": 1, "J_meV": 4.7}, {"pair": "Mn1–Mn1", "distance_Å": 3.47, "neighbours": 2, "J_meV": -10.1}]}, "structure": {"cell": {"a": 7.335, "b": 13.495, "c": 4.934, "beta": 92.43}, "sites": [["Sr", "4a", 0, 0.2165, 0], ["Mn", "4a", 0.0076, 0.4098, 0.5474], ["Mn", "4a", 0.1869, 0.0574, 0.4195], ["Mn", "4a", 0.3255, 0.437, 0.9597], ["O", "4a", 0.0196, 0.1535, 0.5234], ["O", "4a", 0.0278, 0.0345, 0.1028], ["O", "4a", 0.189, 0.343, 0.7619], ["O", "4a", 0.1885, 0.4543, 0.3089], ["O", "4a", 0.3194, 0.1531, 0.2428], ["O", "4a", 0.3318, 0.0445, 0.7536]], "relaxed_in": "r²SCAN+U (U = 1.7 eV on Mn)", "starting_structure": "a calculated one from the Alexandria database"}, "ground_state": {"method": "r²SCAN+U", "program": "dft", "energy_above_hull_meV_per_atom": 77, "magnetic_order": "ferromagnetic", "kind_of_order_is_decided_in_this_method": false}, "notes_on_the_results": {"notes": ["In this calculation it is an insulator. The moments on O4 (0.20 μB), O6 (0.15 μB) and O5 (0.11 μB) count as induced, and not as spins. Induced moments are by Hirshfeld's partitioning.", "All of one atom's couplings add up to: Mn1 +13.8, Mn2 −0.53, Mn3 +12.9 meV. The model fades them out between 7 and 14 Å, and each sum is of the faded ones, though the chief couplings are given whole.", "Cooled in UppASD, the model ends in a spiral or canted state, 17 meV per spin below this order. That gain is 79.8% of the cooled state's energy. In that state the Mn2–Mn3 pairs at 2.67 Å that are parallel in this order have a mean cosine of −0.98, and the Mn1–Mn1 pairs at 3.47 Å that are parallel in this order have a mean cosine of −0.92.", "In a classical Monte Carlo (UppASD) the cooled state orders at 44 K, against 192 K in mean field. Since that state isn't the collinear order that was calculated, neither of its temperatures is given as a value. Couplings from small turns may not hold so far from the calculated order, so they suggest only that turning some spins would lower it. In one direction its order has next to no stiffness, since its layers or chains are hardly coupled or since couplings cancel, and a lone layer or chain of such spins never quite orders. So the Monte Carlo's figure is only an estimate: the temperature at which the order spreads across the finite sample that was simulated, or across one of its layers. Whether and where the real crystal orders would depend on its anisotropy and on quantum fluctuations, which are left out.", "The response is on a k-mesh of 140 points, with a smearing of 0.05 eV.", "With the same couplings, quantum spins that all had one S would have mean-field and Curie–Weiss temperatures (S + 1)/S times as large as these classical ones. But the model's moments differ in size, and if the real spins do too, no such factor holds.", "For Cr, Mn, Fe and Ni, r²SCAN's couplings are usually too strong (judging by Alaei et al., arXiv:2504.15764). Classical spins order too low, which partly hides that in the temperature.", "The remaining notes are on the crystal's structure and ground state.", "The crystal's relaxation began in space group Cmc2_1 with 20 atoms in the primitive cell, and didn't keep that symmetry.", "The gap depends on the magnetic order: on the k-points of the final runs in r²SCAN+U, an order with opposed spins at +4.4 meV per Mn has a gap about 0.4 eV wider than the given order's."]}, "run_times": {"this_property": ["r²SCAN single point (20 atoms, 72 k-points, spin-polarised, light settings): 36 s on 16 vCPUs (AMD EPYC).", "r²SCAN single point with exchange couplings (20 atoms, 140 k-points, spin-polarised): 7.2 min on 16 vCPUs (Intel Xeon).", "UppASD, classical Heisenberg Monte Carlo temperature scan with the model's ground state (6 spins and 838 couplings per cell, supercells of some thousands of spins): 7.7 min on 2 vCPUs (AMD EPYC).", "Together these used 2.3 vCPU-hours."]}}